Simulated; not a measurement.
{"formula": "Ni7GaB2", "space_group": "I4/mmm", "property": "Bader charges", "method": {"name": "r²SCAN, with Bader's analysis of the density", "program": "our DFT code", "known_error": "In our tests on over 100 crystals, our DFT code's and VASP's mean charges of an element differed by 0.01 e in the median, and by about 0.3 e at most, in perchlorates, where our DFT code's match a calculation with all the electrons."}, "notes": ["Sites are numbered by element in the order of the structure's list, and are given only where an element's atoms differ by 0.05 e or more.", "A Bader charge is not an oxidation state: in a salt it's usually smaller, and in an alloy it also counts how the atoms share the space.", "Our own script averages the atoms' charges, and gives any maximum of the density on a bond between two like atoms of a non-metal or metalloid to those atoms.", "Electrons between the atoms, as in an electride, count as an atom's unless the density has a maximum there."], "caution": "The crystal's structure or ground state is in some doubt; see the notes after the results.", "structure": {"cell": {"a": 3.436, "c": 16.918}, "sites": [["Ni", "2a", 0, 0, 0], ["Ni", "4d", 0, 0.5, 0.25], ["Ni", "8g", 0, 0.5, 0.1093], ["Ga", "2b", 0, 0, 0.5], ["B", "4e", 0, 0, 0.1787]], "relaxed_in": "r²SCAN", "starting_structure": "a calculated one from the Alexandria database"}, "values": {"mean_charges_e": {"Ni": 0.01, "Ga": 0.46, "B": -0.26}, "charges_of_unlike_sites_e": {"Ni1": -0.17, "Ni2": 0.14, "Ni3": -0.01}, "mean_basin_volumes_Å3": {"Ni": 10.6, "Ga": 10.8, "B": 7.6}}, "ground_state": {"method": "r²SCAN", "program": "our DFT code", "energy_above_hull_meV_per_atom": 62, "magnetic_order": "ferromagnetic", "kind_of_order_is_decided_in_this_method": false}, "notes_on_the_results": {"notes": ["The remaining notes are on the crystal's structure and ground state.", "The magnetic order is undecided, since the lowest states are too close to rank with confidence. DFT often gives a metal weak moments that the real one lacks, so this one's may not be real."]}, "run_times": {"this_property": ["Our DFT code, r²SCAN single point with Bader charges (10 atoms, 800 k-points, spin-polarised): 2.6 min on 4 vCPUs (AMD EPYC)."]}}